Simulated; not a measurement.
{"formula": "CeOF2", "space_group": "P4/mmm", "property": "band gap", "method": {"name": "HSE06, without phonons or spin–orbit coupling, but for the values that name the coupling", "program": "dft", "known_error": "In our three tests on gaps that end in an empty f level, HSE06 without spin–orbit coupling lay 0 to 1.1 eV above the measured optical gap."}, "notes": ["The change that spin–orbit coupling makes to the gap is from HSE06 made self-consistent with it."], "structure": {"cell": {"a": 4.566, "c": 4.15}, "sites": [["Ce", "1a", 0, 0, 0], ["O", "1b", 0, 0, 0.5], ["F", "2f", 0, 0.5, 0]], "relaxed_in": "r²SCAN", "starting_structure": "a calculated one from the Alexandria database"}, "values": {"band_gap_eV": 3.69, "gap_type": "indirect", "valence_top_at": "Γ", "conduction_bottom_at": "A", "least_direct_gap_eV": 3.9, "least_direct_gap_at": "M", "band_gap_with_spin_orbit_eV": 3.58, "least_direct_gap_with_spin_orbit_eV": 3.74}, "ground_state": {"method": "r²SCAN", "program": "dft", "energy_above_hull_meV_per_atom": 96, "band_gap_eV": 1.98, "magnetic_order": "none"}, "notes_on_the_results": {"notes": ["The remaining notes are on the crystal's structure and ground state.", "Another structure of this formula, one from our own calculations in space group P6_3/mmc, lies 80 meV per atom below the crystal."]}, "run_times": {"this_property": ["HSE06 single point with band energies (4 atoms, 108 k-points, bands at 4 k-points): 17 s on 16 vCPUs (Intel Xeon).", "r²SCAN+SOC single point with band energies (4 atoms, 72 k-points, with a search for the band edges over many further k-points): 7 s on 4 vCPUs (Intel Xeon).", "HSE06+SOC single point with band energies (4 atoms, 108 k-points, bands at 1 k-point): 42 s on 16 vCPUs (Intel Xeon).", "Together these used 16 vCPU-minutes."]}}